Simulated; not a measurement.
{"formula": "Sc2BiSb", "space_group": "P6_3/mmc", "property": "surface energy and work function", "of": {"face": "(1 0 -1 1)", "terminations": ["Sc, with Sb at 1.59 Å beneath it as cut", "Bi, with Sc at 0.71 Å and Sb at 1.46 Å beneath it as cut"]}, "method": {"name": "r²SCAN+rVV10 on a slab", "program": "dft", "known_error": "In our r²SCAN tests, work functions were 0.2 eV too low on average and up to 0.7 (37 faces of 16 crystals), and five elements' mean surface energies within 21% of measurement; compounds' are untested."}, "notes": ["The surface stress is rough: in our test on one face of a metal, it went from 0.8 to 1.9 N/m with the mesh and the thickness.", "The cut isn't flat, but goes round some atoms.", "The cut breaks 8.4 Sc–Bi (3.01 Å), 6.7 Sc–Sb (2.93 Å) and 1.7 Sc–Sc (3.59 Å) bonds per nm², for the two new faces together.", "The slab's two sides differ, so its energy and stress are their means, and any pair of numbers is in the order of the terminations.", "The slab is bare and stoichiometric. A learned potential (PET-OMat) chose its cut and starting positions, from which r²SCAN+rVV10 relaxed it, with its middle held. A reconstruction may have been missed, and no other thickness was tried.", "The values leave out spin–orbit coupling."], "values": {"mean_surface_energy_J_per_m2": 1.12, "work_function_eV": [3.03, 4.57], "mean_tensile_surface_stress_averaged_over_directions_N_per_m": 0.4, "outer_atoms_move_out_from_slab_middle_A": [{"Sc": -0.66}, {"Bi": -0.14}]}, "structure": {"cell": {"a": 4.19, "c": 13.775}, "sites": [["Sc", "4f", "1/3", "2/3", 0.6197], ["Bi", "2c", "1/3", "2/3", 0.25], ["Sb", "2a", 0, 0, 0]], "relaxed_in": "r²SCAN+rVV10", "starting_structure": "a guess, made by putting other elements into another crystal's structure, and relaxing or resizing it with learned potentials", "slab": {"atoms": 24, "thickness_A": 10.5, "surface_cell": {"a": 4.19, "b": 14.4, "gamma": 81.6}}}, "ground_state": {"method": "r²SCAN+rVV10", "program": "dft", "energy_above_hull_meV_per_atom": 0, "magnetic_order": "none"}, "notes_on_the_results": {"notes": ["Another cut of this face gives 1.12 J/m².", "The remaining notes are on the crystal's structure and ground state.", "An estimate puts this formula's other structure higher. It rests on a stored DFT result in the DFT code's r²SCAN, shifted by a fit to the scale of the DFT code's r²SCAN+rVV10. Only the shift depends on a structure that a learned potential relaxed."]}, "run_times": {"this_property": ["The learned potential PET-OMat, first guess at the structure, which DFT may not use (8 atoms): 6 s on 4 vCPUs (AMD EPYC).", "The learned potential PET-OMat, screening and relaxations of candidate slabs, 3 runs (at most 112 atoms): from 27 s (1 face) to 3.0 min (14 faces) on 16 vCPUs, summing to 4.2 min.", "r²SCAN+rVV10 relaxation in a fixed cell, 4 runs (cell with vacuum): from 34 s (24 atoms, 27 k-points, 4 steps) to 2.6 min (48 atoms, 15 k-points, 5 steps) on 16 vCPUs (Intel Xeon), summing to 5.5 min.", "r²SCAN+rVV10 single point, 7 runs: from 35 s (16 atoms, 104 k-points, cell with vacuum) to 2.6 min (48 atoms, 28 k-points, cell with vacuum) on 16 vCPUs (Intel Xeon), summing to 8.5 min.", "r²SCAN+rVV10 single point (8 atoms, 936 k-points): 2.4 min on 4 vCPUs (Intel Xeon).", "Together these used 5.0 vCPU-hours.", "These runs were for 4 cuts of its faces together."]}}